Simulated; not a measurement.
{"subject": "Diffusion of one Rh adatom on bare α-Al₂O₃(0001)", "series": ["Adatoms on bare α-Al₂O₃(0001), in which the adatom changes", "Rh adatoms on bare faces of compounds and semiconductors, in which the substrate changes"], "substrate": "The cell has Al₅₆O₈₄ and one adatom, in 12.58 × 12.58 Å at 120°, and is 22.3 Å high. The slab was cut from the bulk crystal, with 4 Al–O₃–Al layers, of which the lowest is held. Its back is bare. Its lattice constants are r²SCAN+rVV10's. The clean slab was relaxed in each semilocal method, also from one random shake, which found nothing lower by over 0.02 eV.", "method": {"r²SCAN+rVV10": "Plane-wave PAW in the DFT code, with a cutoff of 570 eV (the middle of a smooth one), 2 × 2 k-points centred on Γ, Gaussian smearing of 0.01 eV extrapolated to zero, and a dipole correction. Spin is collinear, with a free moment. Each site and saddle is converged to 0.03 eV/Å on DFT's own forces, and each saddle's DFT curvature along its path is negative or nearly zero, unless a doubt says otherwise. Forces had an SCF tolerance of 1e-6 eV an atom, which is looser than the default. Each energy had the default, and the program's search for lower electronic states.", "rev-vdW-DF2": "Converged in the same way in the same cell, with a cutoff of 510 eV. Its points began at r²SCAN+rVV10's, and it had no search of its own for other sites or paths.", "PBEsol": "Converged in the same way in the same cell, with a cutoff of 510 eV. Its points began at r²SCAN+rVV10's, and it had no search of its own for other sites or paths.", "HSE06+D3(BJ)": "Single points on r²SCAN+rVV10's structures, at 510 eV, with the search for lower electronic states. D3 has its published weights, under which its coefficients can jump along a path, so the barriers are HSE06's without it. Only each route's highest saddle was repeated.", "search": "The learned potential PET-MAD-S v1.6.0 and then PET-OMat-S v1.0.0, corrected to this case's 69 r²SCAN+rVV10 points, proposed the structures. From 11 unlike places it found 2 sites and traced 5 paths between sites. Exchange with the surface's atoms isn't covered. Every energy here is DFT's, but which sites a saddle joins, and the stability of each point in other directions, rest on that corrected potential. Routes that stop at a minimum beneath the surface weren't sought.", "left_out": "The energies have no zero-point or thermal part, and no spin–orbit coupling. The cell is neutral, and the surface has no defects but those named."}, "known_errors": ["Against 87 measured barriers on flat faces, mostly of metals, r²SCAN+rVV10's median error is 26% (0.08 eV), more often too high than too low, which misses our mark of 20%. Between cases that share an adatom or a substrate and differ by over 0.1 eV, it has the right order in 169 of 186 pairs, with a mean error of 47% of the mean difference. The measurements have errors too, and those of different laboratories sometimes differ severalfold. Only 9 of them aren't on metals (Ge(001), Si(001), TiO2(110), graphene), and there the median error is 31% (0.09 eV), or 26% in PBEsol.", "Against 26 measured adsorption energies of metal atoms, nearly all on metals, r²SCAN+rVV10's median error is 26% (0.53 eV; always guessing the measured median gives 15%), and it binds too strongly in 21. That misses our mark of 10%.", "A harder search from other starts, begun on another potential, was made for 19 random cases of this sort (4 slower ones, on the less symmetric faces above all, had not ended, and may do worse). It changed 1 of 18 barriers by over 0.03 eV (+0.12 eV), and 3 more had a value in only one of the searches. Rearranged structures are only met by chance, and it met one over 0.1 eV below the usual search's lowest in 4 of those cases. In one its lowest site was 0.1 eV (3%) lower.", "Thicker or wider slabs of this sort weren't tried with an adatom."], "meanings": "An adsorption energy is from the clean slab and the free atom, and is negative where the atom binds. A barrier for hopping is the highest saddle on the lowest route that was found from the adatom's lowest site to a copy of it, less that site's energy. A structure counts as rearranged, and not as a site, if an atom of the slab has left its place, or if the adatom lies over 2 Å below where it would touch the slab from above (by covalent radii).", "doubts": ["Some of these results are doubtful; see the notes after them."], "energies_eV": {"barrier for hopping, in the easiest direction": {"r²SCAN+rVV10": 0.45, "rev-vdW-DF2": 0.425, "PBEsol": 0.449, "HSE06": 0.318}, "adsorption energy": {"r²SCAN+rVV10": -2.107, "rev-vdW-DF2": -2.299, "PBEsol": -2.472, "HSE06+D3(BJ)": -1.914}}, "agreement_between_methods": ["The barrier for hopping spans 0.132 eV among these 4 methods, or 32% of their mean size.", "The adsorption energy spans 0.558 eV among these 4 methods, or 25% of their mean size.", "They agree on the sign of each energy that more than one of them gives."], "rates_per_second": {"about": "At 25, 100, 250 and 400 °C, for crossing one copy of that saddle from the site that its barrier counts from, by transition-state theory with no tunnelling or recrossing. Every method takes r²SCAN+rVV10's prefactors, which treat the adatom alone, on a held slab, as a quantum harmonic oscillator. The prefactors haven't been checked against measurements, and an error of 0.1 eV in a barrier changes a rate 49-fold at 25 °C and 5.6-fold at 400 °C.", "hopping, in the easiest direction": {"prefactor": "2.4e12, 2.4e12, 2.4e12, 2.4e12 (from vibrations of 2.0, 3.0 and 5.3 THz at the site, and 3.0 and 4.4 THz across the saddle)", "r²SCAN+rVV10": "6.0e4, 2.0e6, 1.1e8, 1.0e9", "rev-vdW-DF2": "1.6e5, 4.4e6, 1.9e8, 1.6e9", "PBEsol": "6.2e4, 2.1e6, 1.1e8, 1.0e9", "HSE06": "1.0e7, 1.2e8, 2.1e9, 1.0e10", "fastest_over_slowest": "1.7e2, 61, 19, 9.7"}}, "routes_in_r²SCAN+rVV10": {"barrier for hopping, in the easiest direction": "Routes of this height span the whole plane. On the corrected potential one of them has 3 moves, of 1.3, 1.8 and 2.1 Å, and advances by (-3.6, -3.1) Å."}, "sites_and_saddles_in_r²SCAN+rVV10": {"lowest site": {"nearest_neighbours_A": "1 O at 2.11, 1 Al at 2.37", "height_over_the_clean_slab's_outermost_atom_A": 1.67, "most_displaced_atom_of_the_slab": "Al, by 0.41 Å", "adatom's_Bader_charge_e": -0.06, "adatom's_Hirshfeld_moment_muB": 1.07, "cell's_moment_muB": 1.0, "highest_filled_and_lowest_empty_level_at_the_sampled_k_points_from_the_vacuum_eV": {"r²SCAN+rVV10": [-4.35, -2.83], "HSE06+D3(BJ)": [-4.88, -2.44]}, "atoms_around_the_adatom_A": "Rh 0.00 0.00 0.00; O 0.22 0.90 -1.89; Al -1.37 1.48 -1.26; O -0.69 -1.48 -1.76; O 1.86 -1.13 -1.82; Al 0.48 -0.57 -3.05; O -2.62 0.46 -1.87; Al 3.17 -0.06 -1.67; Al -2.22 -1.07 -2.68; Al 1.37 2.02 -2.70; Al -0.43 -3.17 -1.75; O 2.88 1.59 -1.82; O -1.59 3.10 -1.80; O 0.98 3.52 -1.80; O -1.10 -0.16 -3.99"}, "saddle of the hop": {"energy_over_the_lowest_site_eV": 0.45, "nearest_neighbours_A": "1 O at 2.20, 1 Al at 2.42", "height_over_the_clean_slab's_outermost_atom_A": 1.85, "most_displaced_atom_of_the_slab": "Al, by 0.37 Å", "adatom's_Bader_charge_e": -0.03, "adatom's_Hirshfeld_moment_muB": 1.11, "cell's_moment_muB": 1.0, "highest_filled_and_lowest_empty_level_at_the_sampled_k_points_from_the_vacuum_eV": {"r²SCAN+rVV10": [-4.27, -3.04], "HSE06+D3(BJ)": [-5.03, -2.65]}, "adatom's_rough_share_of_the_motion_along_the_path": 0.94, "atoms_around_the_adatom_A": "Rh 0.00 0.00 0.00; O 0.32 -1.02 -1.92; Al -0.26 1.90 -1.48; O -1.57 0.90 -2.05; O 1.28 1.37 -2.08; Al -1.20 -0.61 -2.89; Al 0.61 -2.71 -2.06; O -2.29 -1.74 -1.99; Al 1.52 -0.08 -3.18; O 2.90 -0.67 -1.99; O -0.54 3.53 -1.98; O -0.06 0.30 -4.17"}, "other site 1": {"energy_over_the_lowest_site_eV": 0.217, "nearest_neighbours_A": "1 O at 2.13, 1 Al at 2.36", "height_over_the_clean_slab's_outermost_atom_A": 1.75, "most_displaced_atom_of_the_slab": "Al, by 0.40 Å", "adatom's_Bader_charge_e": -0.07, "adatom's_Hirshfeld_moment_muB": 1.06, "cell's_moment_muB": 1.0, "highest_filled_and_lowest_empty_level_at_the_sampled_k_points_from_the_vacuum_eV": {"r²SCAN+rVV10": [-4.47, -2.88]}, "atoms_around_the_adatom_A": "Rh 0.00 0.00 0.00; O 0.86 0.11 -1.94; Al 1.13 -1.56 -1.36; O -1.73 -0.52 -1.83; Al -0.65 0.57 -2.82; O -1.05 2.08 -1.90; O -0.13 -2.57 -1.94; Al 0.24 3.17 -1.76; O 1.81 2.56 -1.90; Al -3.34 0.04 -1.80; Al 2.05 1.08 -3.06; O 2.67 -2.09 -1.89; O 3.42 0.54 -1.89; Al -1.52 -2.04 -3.04; O -0.39 -0.87 -4.07"}}, "clean_surface": {"band_edges_on_a_Γ_centred_3x3_mesh_from_the_vacuum_eV": {"r²SCAN+rVV10": [-6.64, -1.28], "HSE06+D3(BJ)": [-7.36, -1.19]}, "the_same_at_the_k_points_of_the_adatom's_runs,_which_can_miss_the_edges": {"r²SCAN+rVV10": [-6.65, -1.28], "HSE06+D3(BJ)": [-7.36, -1.19]}}, "free_atom": {"moment_muB": {"r²SCAN+rVV10": 3.0, "rev-vdW-DF2": 3.0, "PBEsol": 3.0, "HSE06+D3(BJ)": 3.0}}, "notes_on_the_results": {"doubts": ["For the saddle of the hop, the program warned in HSE06+D3(BJ) that D3's coefficients switch near this geometry, which affects the adsorption energy."]}, "run_times": ["r²SCAN+rVV10 relaxation of a clean slab (140 atoms): 122 s on 16 vCPUs (AMD EPYC).", "search for sites and paths on the learned potential PET-MAD-S v1.6.0 (141 atoms): 182 s on 16 vCPUs (Intel Xeon).", "r²SCAN+rVV10 single points that steer the search in the DFT code, 19 runs (141 atoms): 231 to 1,145 s each on 16 vCPUs (AMD EPYC, AMD EPYC 9755, Intel Xeon, Intel Xeon 6975P-C).", "search for sites and paths on the learned potential PET-OMat-S v1.0.0, corrected to the DFT points so far, 4 runs (141 atoms): 729 to 7,166 s each on 16 vCPUs (AMD EPYC, Intel Xeon).", "r²SCAN+rVV10 points that settle a minimum, and its search for lower states, in the DFT code, 2 runs (141 atoms): 295 to 447 s each on 16 vCPUs (AMD EPYC).", "r²SCAN+rVV10 points that settle a saddle, and its search for lower states, in the DFT code, 4 runs (141 atoms): 826 to 2,166 s each on 16 vCPUs (Intel Xeon, Intel Xeon 6975P-C).", "r²SCAN+rVV10 single point of a clean slab, with the search for lower states, in the DFT code (140 atoms): 86 s on 16 vCPUs (AMD EPYC).", "r²SCAN+rVV10 states of a free atom in the DFT code (1 atoms): 56 s on 8 vCPUs (AMD EPYC).", "r²SCAN+rVV10 single point of a clean slab, for its band edges, in the DFT code (140 atoms): 7 s on one H200.", "r²SCAN+rVV10 single points for the adatom's vibrations in the DFT code, 2 runs (141 atoms): 385 to 512 s each on 16 vCPUs (AMD EPYC).", "rev-vdW-DF2 relaxation of a clean slab, 2 runs (140 atoms): 38 to 156 s each on 16 vCPUs (AMD EPYC).", "rev-vdW-DF2 single point of a clean slab, with the search for lower states, in the DFT code (140 atoms): 111 s on 16 vCPUs (AMD EPYC).", "rev-vdW-DF2 states of a free atom in the DFT code (1 atoms): 38 s on 8 vCPUs (AMD EPYC).", "rev-vdW-DF2 points that settle a minimum, and its search for lower states, in the DFT code, 2 runs (141 atoms): 452 to 1,035 s each on 16 vCPUs (Intel Xeon).", "rev-vdW-DF2 points that settle a saddle, and its search for lower states, in the DFT code, 2 runs (141 atoms): 217 to 557 s each on 16 vCPUs (AMD EPYC, Intel Xeon 6975P-C).", "PBEsol relaxation of a clean slab, 2 runs (140 atoms): 20 to 128 s each on 16 vCPUs (AMD EPYC).", "PBEsol single point of a clean slab, with the search for lower states, in the DFT code (140 atoms): 84 s on 16 vCPUs (AMD EPYC).", "PBEsol states of a free atom in the DFT code (1 atoms): 18 s on 8 vCPUs (AMD EPYC).", "PBEsol points that settle a minimum, and its search for lower states, in the DFT code, 2 runs (141 atoms): 425 to 594 s each on 16 vCPUs (Intel Xeon).", "PBEsol points that settle a saddle, and its search for lower states, in the DFT code, 2 runs (141 atoms): 427 to 1,202 s each on 16 vCPUs (Intel Xeon, Intel Xeon 6975P-C).", "HSE06+D3(BJ) single point of a clean slab, with the search for lower states, in the DFT code (140 atoms): 36 s on one H200.", "HSE06+D3(BJ) states of a free atom in the DFT code (1 atoms): 57 s on 8 vCPUs (AMD EPYC).", "HSE06+D3(BJ) single point of a clean slab, for its band edges, in the DFT code (140 atoms): 9 s on one H200.", "HSE06+D3(BJ) single points, with the search for lower states, in the DFT code (141 atoms): 4,380 s on 32 vCPUs (AMD EPYC 9755)."]}